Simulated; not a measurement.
{"formula": "CsRbReS4", "space_group": "P2_1/m", "property": "electric field gradients and quadrupole couplings", "method": {"name": "r²SCAN+rVV10", "program": "dft", "known_error": "In our tests on 74 crystals, none a known magnet or with a U, 83 quadrupole couplings lay typically 10% from the measured ones, but small ones can be far off, and in four salts with nearly degenerate d orbitals Fe's Mössbauer splittings were mostly 1.6 to 3 times too large."}, "notes": ["The gradients are for atoms at rest. Vzz is the tensor's principal value of largest size. A coupling is the size of eQVzz/h, for the isotope's tabulated quadrupole moment Q (Stone, IAEA, INDC(NDS)-0833, 2021). A site's number counts its element's sites in the structure's order. The gradients are calculated with harder PAW data than usual, which can change the gradients at elements other than Re by about a tenth.", "Spin–orbit coupling is left out, which can move the gradients at and beside Re. In our tests it moved some heavy elements' by next to nothing, and Bi's in Bi₂Se₃ by over half.", "The gradients are those of the magnetic state, whose order, uneven filling of the orbitals or slight distortion can give a site a gradient or an asymmetry that the structure's symmetry forbids. Where it makes a site's atoms differ, the largest is given. An NQR line leaves out the hyperfine field of that order, which would split it.", "The remaining notes are on the crystal's structure and ground state.", "The magnetic orders were compared without spin–orbit coupling, which is strong on Re, and can change which is lowest.", "r²SCAN+rVV10 can give a metal moments that are too large, or that the real one lacks, and can choose the wrong order."], "caution": "Some of these results are doubtful; see the notes after them.", "structure": {"cell": {"a": 6.636, "b": 6.963, "c": 9.94, "beta": 110.92}, "sites": [["Cs", "2e", 0.1137, 0.25, 0.3855], ["Rb", "2e", 0.2912, 0.25, 0.9875], ["Re", "2e", 0.6546, 0.25, 0.7708], ["S", "2e", 0.8067, 0.25, 0.0063], ["S", "2e", 0.8988, 0.25, 0.6723], ["S", "4f", 0.4524, -0.0025, 0.7043]], "relaxed_in": "r²SCAN+rVV10", "starting_structure": "a calculated one from the Alexandria database"}, "values": {"sites": {"Cs": {"Vzz_1e21_V_per_m2": 3.25, "asymmetry": 1.0, "isotope": "133Cs", "quadrupole_coupling_size_MHz": 0.27, "highest_NQR_line_MHz": 0.052}, "Rb": {"Vzz_1e21_V_per_m2": -2.6, "asymmetry": 0.82, "isotope": "87Rb", "quadrupole_coupling_size_MHz": 8.4, "highest_NQR_line_MHz": 4.64}, "Re": {"Vzz_1e21_V_per_m2": 3.13, "asymmetry": 0.79, "Vzz_axis": "at 54° to its shortest bond (to S)", "isotope": "187Re", "quadrupole_coupling_size_MHz": 147, "highest_NQR_line_MHz": 40.2}, "S1": {"Vzz_1e21_V_per_m2": 4.96, "asymmetry": 0.07, "isotope": "33S", "quadrupole_coupling_size_MHz": 8.32, "highest_NQR_line_MHz": 4.16}, "S2": {"Vzz_1e21_V_per_m2": 3.89, "asymmetry": 0.64, "isotope": "33S", "quadrupole_coupling_size_MHz": 6.53, "highest_NQR_line_MHz": 3.48}, "S3": {"Vzz_1e21_V_per_m2": 3.1, "asymmetry": 0.45, "isotope": "33S", "quadrupole_coupling_size_MHz": 5.19, "highest_NQR_line_MHz": 2.68}}}, "ground_state": {"method": "r²SCAN+rVV10", "program": "dft", "energy_above_hull_meV_per_atom": 14, "magnetic_order": "ferromagnetic"}, "notes_on_the_results": {"notes": ["By Löwdin's projections, Re's d orbitals hold 5.60 electrons, and dxy + dx²−y² − (dxz + dyz)/2 − dz² is +0.05, with z along the axis of Vzz. These counts move charge from anions to cations, so they compare only between sites with like neighbours, and to about 0.03 electron. A positive imbalance makes Vzz more positive, but uneven p orbitals, which aren't counted, often outweigh it.", "At Cs, Rb, S1, S2 and S3, a coarser mesh of k-points may change the gradient by up to a quarter, or by 0.04 × 10²¹ V/m² where it is small.", "Where the asymmetry is near 1, Vzz's sign and axis say little."]}, "run_times": {"this_property": ["r²SCAN+rVV10 single point with electric field gradients, 2 runs (14 atoms, spin-polarised, 800 eV cutoff): 2.5 min (216 k-points) and 4.2 min (420 k-points) on 16 vCPUs (AMD EPYC).", "r²SCAN+rVV10 single point (14 atoms, 224 k-points, spin-polarised): 63 s on 16 vCPUs (AMD EPYC).", "Together these used 2.1 vCPU-hours."]}}